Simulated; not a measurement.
{"formula": "Ag3BO3", "space_group": "R-3c", "property": "spin–orbit splittings at the band edges", "method": {"name": "r²SCAN with spin–orbit coupling", "program": "dft", "known_error": "In our tests on 11 semiconductors with no atom heavier than tellurium, r²SCAN's split-off energies were typically 5% under the measured ones (in Carrier and Wei, arXiv:cond-mat/0403409), while its gaps are usually too narrow, and its spin splittings have had only one test against measurement (Sakano et al., arXiv:1205.3005)."}, "notes": ["The bands, and so the gap, were made self-consistent with spin–orbit coupling, with no atom moved.", "The crystal has an inversion, which with time reversal keeps every level twofold, so no band's spins are split.", "Coordinates of k are in the reciprocal axes of the conventional cell.", "The remaining notes are on the crystal's structure and ground state.", "r²SCAN puts Cu's and Ag's filled d levels too high, so such a compound's gap is typically 0.8 to 1.5 eV too narrow, and can close."], "values": {"r²SCAN_gap_without_the_coupling_eV": 1.19, "r²SCAN_gap_with_the_coupling_eV": 1.19, "valence_top_at": "zone-boundary point k = (0, 0.5, 1)", "conduction_bottom_at": "Γ", "valence_spin_splitting_meV": 0, "valence_spin_splitting_coefficient_α_eV_Å": 0, "conduction_spin_splitting_meV": 0, "conduction_spin_splitting_coefficient_α_eV_Å": 0}, "structure": {"cell": {"a": 9.93, "c": 13.399}, "sites": [["Ag", "36f", 0.0025, 0.4945, 0.1232], ["B", "12c", 0, 0, 0.1252], ["O", "36f", 0.0093, 0.143, 0.1247]], "relaxed_in": "r²SCAN", "starting_structure": "a measured one from the Crystallography Open Database"}, "ground_state": {"method": "r²SCAN", "program": "dft", "energy_above_hull_meV_per_atom": 0, "magnetic_order": "none"}, "notes_on_the_results": {"notes": ["Without the coupling, neither edge is a threefold level that lies clear of the other bands, so no split-off energy is given."]}, "run_times": {"this_property": ["r²SCAN+SOC single point with band energies (28 atoms, 32 k-points, with a search for the band edges over many further k-points): 21 s on 16 vCPUs (AMD EPYC)."]}}